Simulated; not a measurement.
{"formula": "Re2C", "space_group": "P6_3/mmc", "property": "relaxed structure and ground state", "method": {"name": "optB88-vdW", "program": "VASP 6.6.1", "in_general": "The crystal is relaxed with density functional theory in VASP, a plane-wave PAW code, using optB88-vdW, a nonlocal van der Waals functional, with spin. DFT starts from a learned potential's guess (PET-MAD or PET-OMat) where that lies near the starting structure, and from the starting structure too where the guess goes far. A few collinear magnetic orders are tried wherever a moment survives, and the relaxation keeps the starting symmetry unless such an order lowers it. All this is at 0 K, for perfectly ordered crystals, without zero-point energy, spin–orbit coupling or a Hubbard U. VASP gives the energies, forces and stresses, and our own optimiser moves the atoms and the cell, with the stress corrected for the finite cutoff."}, "structure": {"cell": {"a": 2.866, "c": 9.904}, "sites": [["Re", "4f", "1/3", "2/3", 0.6081], ["C", "2c", "1/3", "2/3", 0.25]], "relaxed_in": "optB88-vdW", "starting_structure": "a calculated one from the Materials Project", "before_relaxation": {"space_group": "P6_3/mmc", "cell": {"a": 2.856, "c": 9.863}, "sites": [["Re", "4f", "1/3", "2/3", 0.6083], ["C", "2c", "1/3", "2/3", 0.25]]}}, "values": {"volume_Å3_per_atom": 11.74, "density_g_per_cm3": 18.12, "formation_energy_eV_per_atom": -0.057, "band_gap_eV": 0.0, "magnetic_order": "none"}, "notes_on_the_results": {"notes": ["Relaxed Re₂C: space group P6_3/mmc, 6 atoms in the primitive cell, 11.74 Å³ per atom, 18.12 g/cm³", "Neighbours: Re has 3 C at 2.17 Å and 10 Re (3 at 2.71, 1 at 2.81 and 6 at 2.87 Å). C has 6 Re at 2.17 Å [CRe₆ trigonal prism].", "Formation energy: −0.057 eV per atom, from hcp Re (space group P6_3/mmc) and graphite (space group P6_3/mmc).", "Magnetism: no moments. No lower state came from starting with parallel spins.", "Band gap (optB88-vdW): none, so it is a metal. The density of states at the Fermi level, averaged over about 0.1 eV, is 0.24 per eV per atom."]}, "run_times": {"this_calculation": ["VASP, optB88-vdW single point, 4 runs (6 atoms): from 21 s (484 k-points, light settings) to 95 s (784 k-points) on 16 vCPUs (AMD EPYC), summing to 3.4 min.", "The learned potential PET-OMat, finite-difference Hessian to precondition DFT's relaxation, 2 runs (6 atoms): 11 to 13 s each on 4 vCPUs.", "VASP, optB88-vdW relaxation, 2 runs (6 atoms, 3 steps): 2.7 min (784 k-points) and 19 min (300 k-points) on 16 vCPUs (AMD EPYC).", "VASP, optB88-vdW single point with band energies (6 atoms, 784 k-points, bands at 148 k-points): 66 s on 16 vCPUs (AMD EPYC).", "Together these used 6.9 vCPU-hours."]}}